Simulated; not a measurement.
{"formula": "LaVO4", "space_group": "P2_1/c", "property": "relaxed structure and ground state", "method": {"name": "MS2", "program": "VASP 6.6.1", "in_general": "The crystal is relaxed with density functional theory in VASP, a plane-wave PAW code, using MS2, a meta-GGA functional, with spin. DFT starts from a learned potential's guess (PET-MAD or PET-OMat) where that lies near the starting structure, and from the starting structure too where the guess goes far. A few collinear magnetic orders are tried wherever a moment survives, and the relaxation keeps the starting symmetry unless such an order lowers it. All this is at 0 K, for perfectly ordered crystals, without zero-point energy, spin–orbit coupling, a Hubbard U or long-range dispersion forces. VASP gives the energies, forces and stresses, and our own optimiser moves the atoms and the cell, with the stress corrected for the finite cutoff. In our tests, runs on one structure settled in states up to 0.17 eV per atom apart, and volumes were up to 8% too small."}, "structure": {"cell": {"a": 6.686, "b": 7.266, "c": 8.359, "beta": 125.49}, "sites": [["La", "4e", 0.1761, 0.1569, 0.2794], ["V", "4e", 0.3135, 0.6653, 0.1987], ["O", "4e", 0.1099, 0.6558, 0.614], ["O", "4e", 0.1806, 0.0018, 0.7549], ["O", "4e", 0.343, 0.6057, 0.0172], ["O", "4e", 0.3897, 0.2209, 0.1188]], "relaxed_in": "MS2", "starting_structure": "a measured one from the Crystallography Open Database", "before_relaxation": {"space_group": "P2_1/c", "cell": {"a": 6.725, "b": 7.283, "c": 8.399, "beta": 125.8}, "sites": [["La", "4e", 0.1726, 0.1572, 0.2762], ["V", "4e", 0.3143, 0.6648, 0.1992], ["O", "4e", 0.1102, 0.6564, 0.6143], ["O", "4e", 0.1829, 0.0021, 0.7554], ["O", "4e", 0.3413, 0.605, 0.0171], ["O", "4e", 0.3902, 0.2205, 0.1179]]}}, "values": {"volume_Å3_per_atom": 13.78, "density_g_per_cm3": 5.1, "formation_energy_eV_per_atom": -3.102, "band_gap_eV": 3.88, "least_direct_gap_eV": 3.97, "magnetic_order": "none"}, "measured": ["Measured at an unlisted temperature: a = 6.725 Å, b = 7.283 Å, c = 8.399 Å and β = 125.80° (Journal of Applied Crystallography, 2010; COD 2300278). The relaxed volume is 0.9% smaller. In the measured cell, the relaxed fractional coordinates put every atom within 0.03 Å of its measured place."], "notes_on_the_results": {"notes": ["Relaxed LaVO₄: space group P2_1/c, 24 atoms in the primitive cell, 13.78 Å³ per atom, 5.10 g/cm³", "Neighbours: La has 9 O at 2.48 to 2.88 Å [1 more O at 3.34 Å]. V has 4 O (1 at 1.70, 2 at 1.71 and 1 at 1.72 Å) [VO₄ tetrahedron, angles 100 to 116°]. O1 has 1 V at 1.71 Å and 3 La (1 at 2.56, 1 at 2.68 and 1 at 2.88 Å). O2 has 1 V at 1.72 Å and 2 La at 2.49 and 2.51 Å. O3 has 1 V at 1.70 Å and 2 La at 2.50 and 2.65 Å. O4 has 1 V at 1.71 Å and 2 La at 2.48 and 2.51 Å. The shortest La–V distance is 3.31 Å.", "Formation energy: −3.102 eV per atom, from double hcp La (space group P6_3/mmc), bcc V (space group Im-3m) and O₂ molecules.", "Magnetism: no moments survive from a start with parallel spins.", "Band gap (MS2): 3.88 eV, indirect, from the zone-boundary point k = (0.5, 0, 0) to a point near k = (0.35, 0.33, 0.07). The least direct gap is 3.97 eV, at a point near k = (0.3, 0.16, 0.19). Here k is in the reciprocal axes of the conventional cell."]}, "run_times": {"this_calculation": ["The learned potential PET-OMat, first guess at the structure, which DFT may not use (24 atoms): 13 s on 4 vCPUs (AMD EPYC).", "VASP, MS2 single point (24 atoms, 16 k-points, spin-polarised, light settings): 89 min on 4 vCPUs (AMD EPYC).", "VASP, MS2 single point (24 atoms, 60 k-points): 18 min on 16 vCPUs (AMD EPYC).", "The learned potential PET-OMat, finite-difference Hessian to precondition DFT's relaxation (24 atoms): 11 s on 4 vCPUs (Intel Xeon).", "VASP, MS2 relaxation (24 atoms, 16 k-points, 5 steps): 26 min on 16 vCPUs (AMD EPYC).", "VASP, MS2 single point with band energies (24 atoms, 36 k-points, bands at 137 k-points): 26 min on 16 vCPUs (AMD EPYC).", "Together these used 25 vCPU-hours."]}}